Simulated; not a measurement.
{"title": "The residual resistivity of Nb3Al (A15) with vacancies on sites of Nb, 6.2 for each 100 of all its sites, which is 8% of its Nb sites", "composition, at.%": {"Al": 26.7, "Nb": 73.3}, "the perfect crystal": "Nb3Al (A15), Pm-3n (223)", "series": ["The residual resistivity of Nb3Al (A15) with vacancies on sites of Nb", "The residual resistivity of Nb3Al (A15) with defects, about 6 for each 100 of all the crystal's sites", "The residual resistivity of aluminides with vacancies on sites of the other element, about 6 for each 100 of all the crystal's sites"], "method": "The Kubo–Greenwood formula, summed by our own script on the levels and velocities of plane-wave PAW DFT in VASP 6.6.1, in r²SCAN, PBEsol and LDA, all on structures that PBEsol relaxed at 400 eV on 2×2×2 k-points. Each method has one self-consistent run on each cell, on 8 other inequivalent k-points, at 400 eV, with a Gaussian smearing of 0.1 eV and the PBE PAW datasets Al and Nb_pv. The runs have no spin, and no moments were tried. A periodic cell conducts perfectly by itself, so each one's conductivity, as a mean over directions, was summed with an added scattering rate η of 0.1 to 0.5 eV (a Lorentzian's half width), and fitted to 1/(ρ + aη) + cη. The result is the cells' mean ρ, and the extrapolation is our own. The atoms are at rest, so it leaves out phonons, as well as grain boundaries, surfaces, spin–orbit coupling and localisation beyond the cell.", "structures found by": "Three supercells of different shapes each had 48 Al and 144 Nb sites. In each, 12 random Nb atoms were taken out. Each cell was shaken and relaxed on the learned potential PET-MAD, and PBEsol then relaxed its atoms and its cell. The disorder is frozen in, and wasn't annealed. We didn't calculate whether the crystal would hold so much, or would hold it in this form, so a real film may instead have other defects, clusters or a second phase.", "our tests": "We compared about 680 of our results with about 3 defects for each 100 sites, in PBEsol, with the dilute limit by another method and program, which they needn't match exactly. In hosts with ample carriers, about 530 defects with no spin gave a median of 0.99 times that limit, with four fifths between 0.78 and 1.22 times, and all between 0.3 and 2.5. Another 70 weak scatterers, whose limit is under 5 µΩ·cm, gave 0.8 to 2.3 times, and 34 that were run with spin 0.2 to 1.9. In semimetals and other hosts with few carriers, 46 gave 0.1 to 3.3 times. That leaves out the cases that we call unresolved and ten whose guests lay in another place, and no larger amount was compared. The functionals share these errors, so their spread is no bound on them.", "lab check": "This method narrowly passed its lab check on crystals. r²SCAN (or PBEsol, for three with moments) was off by a factor of 1.32 on average, where our limit for passing is 1.35, against the measured residual resistivities of 21 crystals with 2 to 26% of vacancies or solutes. It gave 0.6 to 1.3 times the measured value, but 3.5 times for one nitride whose perfect crystal is unstable. It put in the right order all ten pairs that differ only in amount, and whose measured values differ by over 20%. None had interstitials or exchanged atoms, and none was of NiAl, TiN, Ru, Mo, Rh or Ir.", "doubts": ["The perfect crystal should give zero, but gives 9.8 µΩ·cm in r²SCAN, 10 µΩ·cm in PBEsol and 11 µΩ·cm in LDA, as the fit can take low transitions between a crystal's own bands for scattering. This value may be too high by about as much.", "Some of these results are doubtful; see the notes after them."], "results": {"r²SCAN": {"the residual resistivity, in µΩ·cm": 81.6, "the same from each cell alone, µΩ·cm": [76.6, 82.2, 85.9], "the same from η of 0.2 to 0.6 eV, µΩ·cm": 83.0, "the same for the perfect crystal, which should give zero, µΩ·cm": 9.8, "states at the Fermi level, per eV and atom": 1.0, "the perfect crystal's states there": 1.6}, "PBEsol": {"the residual resistivity, in µΩ·cm": 78.8, "the same from each cell alone, µΩ·cm": [75.3, 79.1, 82.0], "the same from η of 0.2 to 0.6 eV, µΩ·cm": 80.1, "the same for the perfect crystal, which should give zero, µΩ·cm": 10.4, "states at the Fermi level, per eV and atom": 1.1, "the perfect crystal's states there": 1.7}, "LDA": {"the residual resistivity, in µΩ·cm": 77.8, "the same from each cell alone, µΩ·cm": [74.3, 78.1, 80.9], "the same from η of 0.2 to 0.6 eV, µΩ·cm": 79.1, "the same for the perfect crystal, which should give zero, µΩ·cm": 10.6, "states at the Fermi level, per eV and atom": 1.1, "the perfect crystal's states there": 1.7}}, "the methods' range, as % of their mean": 5, "the resistivity over the number of defects for each 100 of all the sites, µΩ·cm": {"r²SCAN": 13, "PBEsol": 13, "LDA": 12}, "the relaxed cells, in PBEsol": {"density, g/cm³": 6.98, "the perfect crystal's density, g/cm³": 7.37, "swelling over the perfect crystal with as many sites, % by volume (unsure by 0.5 points or more)": -2.4, "the largest principal strain of any cell against the perfect crystal, at equal volumes, % (unsure by up to 2 points)": 0.8, "rms move of the atoms from their sites, Å": 0.11, "shortest and typical distance from an atom of the first element to the nearest of the second, Å": {"Al–Al": [4.23, 4.35], "Al–Nb": [2.72, 2.8], "Nb–Nb": [2.5, 2.57]}}, "the first cell": {"vectors, Å": [[-0.036, -10.28, -10.195], [0.003, -10.274, 10.189], [-15.474, -0.024, -0.029]], "atoms, Å": [["Al", -10.3, -15.43, 0.0], ["Al", -7.74, -12.85, 2.56], ["Al", -10.31, -10.41, -5.1], ["Al", -7.71, -7.78, -2.5], ["Al", -10.37, -10.28, -0.05], ["Al", -7.75, -7.78, 2.5], ["Al", -10.28, -10.27, 5.06], ["Al", -7.81, -18.0, -2.52], ["Al", -10.35, -15.3, 5.08], ["Al", -7.76, -2.61, -2.55], ["Al", -10.27, -5.21, -0.04], ["Al", -7.75, -2.6, 2.49], ["Al", -10.36, -5.21, 5.07], ["Al", -7.79, -12.88, -2.63], ["Al", -10.33, -10.29, -10.18], ["Al", -7.8, -7.7, -7.58], ["Al", -5.25, -15.4, 0.0], ["Al", -2.6, -12.88, 2.53], ["Al", -5.2, -10.32, -5.13], ["Al", -2.5, -7.69, -2.6], ["Al", -5.1, -10.22, -0.03], ["Al", -2.5, -7.62, 2.5], ["Al", -5.19, -10.33, 5.2], ["Al", -2.61, -7.7, 7.62], ["Al", -5.16, -15.43, 5.06], ["Al", -2.58, -2.58, -2.55], ["Al", -5.14, -5.22, -0.03], ["Al", -2.57, -2.57, 2.53], ["Al", -5.14, -5.18, 5.09], ["Al", -2.6, -12.82, -2.56], ["Al", -5.25, -10.28, -10.16], ["Al", -2.69, -7.72, -7.66], ["Al", -0.04, -15.38, 0.02], ["Al", -12.92, -12.82, 2.5], ["Al", -0.09, -10.34, -5.1], ["Al", -12.9, -7.73, -2.69], ["Al", -15.49, -10.26, -0.03], ["Al", -12.87, -7.75, 2.53], ["Al", -0.12, -10.2, 5.06], ["Al", -12.87, -7.74, 7.59], ["Al", -15.46, -15.3, 5.06], ["Al", -12.91, -2.58, -2.55], ["Al", -15.46, -5.2, -0.05], ["Al", -12.92, -12.89, -7.63], ["Al", -15.42, -5.18, 5.07], ["Al", -12.94, -12.86, -2.6], ["Al", -0.05, -20.55, -0.01], ["Al", -12.89, -7.71, -7.6], ["Nb", -9.06, -15.43, 2.58], ["Nb", -6.49, -15.41, 2.55], ["Nb", -10.37, -12.89, 1.27], ["Nb", -10.31, -12.81, 3.79], ["Nb", -7.76, -13.95, -0.02], ["Nb", -9.05, -10.33, -2.56], ["Nb", -6.47, -10.36, -2.56], ["Nb", -10.32, -7.76, -1.54], ["Nb", -7.83, -6.43, -5.08], ["Nb", -7.81, -9.02, -5.04], ["Nb", -8.95, -10.31, 2.53], ["Nb", -6.21, -10.26, 2.62], ["Nb", -10.28, -7.78, 1.17], ["Nb", -10.31, -7.78, 3.77], ["Nb", -7.65, -6.58, -0.03], ["Nb", -7.71, -9.24, 0.0], ["Nb", -9.02, -10.26, 7.61], ["Nb", -6.47, -10.35, 7.71], ["Nb", -10.31, -7.75, 6.35], ["Nb", -10.38, -18.0, -1.25], ["Nb", -7.85, -6.46, 5.12], ["Nb", -7.73, -9.03, 5.03], ["Nb", -9.03, -5.18, -2.59], ["Nb", -6.46, -5.16, -2.54], ["Nb", -10.33, -12.8, 6.33], ["Nb", -10.32, -2.64, -1.29], ["Nb", -7.71, -11.54, 5.09], ["Nb", -7.73, -14.14, 5.08], ["Nb", -9.0, -5.22, 2.53], ["Nb", -6.43, -5.19, 2.48], ["Nb", -10.35, -2.58, 1.26], ["Nb", -10.34, -12.92, -6.39], ["Nb", -7.76, -1.28, -0.02], ["Nb", -7.71, -3.95, -0.03], ["Nb", -9.04, -15.43, -2.58], ["Nb", -6.5, -15.38, -2.53], ["Nb", -10.38, -12.94, -3.87], ["Nb", -10.4, -12.84, -1.3], ["Nb", -7.74, -11.61, -5.17], ["Nb", -7.76, -14.21, -5.16], ["Nb", -9.08, -10.25, -7.6], ["Nb", -6.51, -10.25, -7.61], ["Nb", -10.33, -17.98, 1.4], ["Nb", -10.25, -7.72, -6.02], ["Nb", -7.78, -16.67, 0.03], ["Nb", -7.79, -19.23, 0.04], ["Nb", -3.87, -15.45, 2.49], ["Nb", -1.29, -15.39, 2.59], ["Nb", -5.18, -12.82, 1.26], ["Nb", -5.15, -12.9, 3.79], ["Nb", -2.57, -11.51, -0.05], ["Nb", -2.63, -14.16, -0.01], ["Nb", -3.9, -10.25, -2.63], ["Nb", -1.3, -10.25, -2.54], ["Nb", -5.11, -7.75, -1.44], ["Nb", -2.5, -6.4, -5.14], ["Nb", -2.63, -8.99, -5.1], ["Nb", -1.51, -10.23, 2.53], ["Nb", -5.14, -7.72, 1.38], ["Nb", -2.59, -6.45, -0.07], ["Nb", -2.57, -8.96, -0.05], ["Nb", -3.91, -10.3, 7.7], ["Nb", -1.31, -10.3, 7.62], ["Nb", -5.21, -17.98, -1.39], ["Nb", -2.41, -6.44, 5.11], ["Nb", -2.65, -8.96, 5.04], ["Nb", -3.87, -5.11, -2.58], ["Nb", -1.26, -5.15, -2.59], ["Nb", -5.2, -12.93, 6.35], ["Nb", -5.17, -2.57, -1.28], ["Nb", -2.63, -11.5, 5.12], ["Nb", -2.58, -14.11, 5.06], ["Nb", -3.87, -5.12, 2.52], ["Nb", -1.26, -5.11, 2.55], ["Nb", -5.16, -2.64, 1.26], ["Nb", -5.2, -12.85, -6.4], ["Nb", -2.56, -1.23, 0.0], ["Nb", -2.59, -3.89, -0.02], ["Nb", -3.91, -15.35, -2.51], ["Nb", -1.3, -15.38, -2.56], ["Nb", -5.18, -12.86, -3.85], ["Nb", -5.17, -12.82, -1.28], ["Nb", -2.63, -11.56, -5.14], ["Nb", -2.61, -14.19, -5.1], ["Nb", -3.89, -10.25, -7.67], ["Nb", -1.33, -10.33, -7.62], ["Nb", -5.25, -17.98, 1.28], ["Nb", -5.25, -7.73, -6.24], ["Nb", -2.74, -16.7, -0.02], ["Nb", -2.77, -19.25, -0.05], ["Nb", -14.18, -15.32, 2.53], ["Nb", -11.67, -15.43, 2.56], ["Nb", -0.03, -12.8, 1.29], ["Nb", -0.06, -12.78, 3.81], ["Nb", -12.94, -11.55, -0.09], ["Nb", -12.91, -14.19, 0.01], ["Nb", -14.19, -10.27, -2.63], ["Nb", -11.64, -10.31, -2.58], ["Nb", -0.08, -7.68, -4.15], ["Nb", -15.45, -7.73, -1.45], ["Nb", -14.24, -10.27, 2.49], ["Nb", -11.59, -10.26, 2.46], ["Nb", -15.43, -7.75, 1.24], ["Nb", -15.46, -7.75, 3.82], ["Nb", -12.82, -6.49, -0.1], ["Nb", -12.91, -8.98, -0.03], ["Nb", -14.21, -10.3, 7.62], ["Nb", -11.63, -10.29, 7.7], ["Nb", -0.01, -7.71, 6.52], ["Nb", -12.92, -6.53, 5.08], ["Nb", -12.94, -9.25, 5.07], ["Nb", -14.15, -5.16, -2.64], ["Nb", -11.63, -5.11, -2.58], ["Nb", -0.02, -12.73, 6.35], ["Nb", -0.01, -2.63, -1.28], ["Nb", -12.91, -14.08, 5.05], ["Nb", -14.15, -5.22, 2.52], ["Nb", -11.6, -5.19, 2.49], ["Nb", -15.45, -2.6, 1.24], ["Nb", -15.49, -12.86, -6.4], ["Nb", -12.91, -1.27, 0.07], ["Nb", -12.88, -3.91, -0.03], ["Nb", -14.22, -15.42, -2.58], ["Nb", -11.67, -15.45, -2.54], ["Nb", -15.5, -12.91, -3.86], ["Nb", -0.03, -12.78, -1.27], ["Nb", -12.94, -11.39, -5.14], ["Nb", -12.93, -14.19, -5.11], ["Nb", -14.21, -10.33, -7.68], ["Nb", -11.69, -10.25, -7.64], ["Nb", -12.84, -16.73, 0.02], ["Nb", -12.83, -19.26, -0.06]]}, "notes_on_the_results": {"doubts": ["In our other runs this crystal has imaginary harmonic phonons in PBEsol, though those hadn't converged with their meshes, and the perfect supercell's atoms moved little here. "]}, "run_times": ["relaxations with the learned potential PET-MAD, and not DFT, 4 runs (180 to 192 atoms): 37 to 45 s each on 4 vCPUs (AMD EPYC).", "PBEsol relaxation, in VASP, 4 runs (180 to 192 atoms): 1,041 to 6,755 s each on 32 vCPUs (AMD EPYC, Intel Xeon).", "r²SCAN single point with optical matrix elements, in VASP, 6 runs (180 to 192 atoms): 3,364 to 5,732 s each on 32 vCPUs (AMD EPYC, Intel Xeon).", "PBEsol single point with optical matrix elements, in VASP, 6 runs (180 to 192 atoms): 2,326 to 4,767 s each on 32 vCPUs (AMD EPYC, Intel Xeon).", "LDA single point with optical matrix elements, in VASP, 6 runs (180 to 192 atoms): 2,219 to 3,971 s each on 32 vCPUs (AMD EPYC, Intel Xeon)."]}